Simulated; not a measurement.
{"formula": "SiC", "space_group": "R3m", "property": "phonon spectrum", "method": {"name": "harmonic phonons by finite displacements in r²SCAN", "program": "The DFT code for the forces and phonopy 4.13 for the interpolation, with our own scripts for the force constants and sums", "known_error": "In our tests of r²SCAN on insulators without moments, the highest optical frequency at Γ, without any longitudinal shift, was typically 1.3% from the measured one (91 crystals) and the entropy at 298 K 1.2% (62), with nine in ten within about 6 and 4%, but one soft polar mode was 30% too low."}, "notes": ["The force constants are from frozen waves at 8 distinct wavevectors, on a superlattice that is at least 12 Å across.", "The LO–TO splitting is from Born charges and ε∞ found by perturbation theory with r²SCAN.", "The optical frequencies at Γ are without the shift of the longitudinal modes.", "The sums over the modes are given whether or not the crystal survives to each temperature, and leave out anharmonicity and thermal expansion.", "An instability between the calculated wavevectors could be missed, as could a weak one to a uniform strain.", "The Debye temperature is that of a Debye spectrum with the same mean frequency, and can lie far from the usual one, which rests on the sound waves.", "The dispersion's lines are in the reciprocal axes of the conventional cell, and run from Γ up to the wave that doubles the primitive cell. A point with * is interpolated, which is least sure for the lowest branches, and can make a real mode imaginary. At ζ = 0 the longitudinal modes have their shift for that direction.", "Wavevectors q are in the reciprocal axes of the conventional cell.", "The remaining notes are on the crystal's structure and ground state.", "The gap in r²SCAN is typically 20 to 30% too narrow, by our tests."], "caution": "The crystal's structure or ground state is in some doubt; see the notes after the results.", "structure": {"cell": {"a": 3.079, "c": 60.41}, "sites": [["Si", "3a", 0, 0, 0], ["Si", "3a", 0, 0, 0.0834], ["Si", "3a", 0, 0, 0.2083], ["Si", "3a", 0, 0, 0.2917], ["Si", "3a", 0, 0, 0.4584], ["Si", "3a", 0, 0, 0.5833], ["Si", "3a", 0, 0, 0.7084], ["Si", "3a", 0, 0, 0.8333], ["C", "3a", 0, 0, 0.0312], ["C", "3a", 0, 0, 0.1146], ["C", "3a", 0, 0, 0.2395], ["C", "3a", 0, 0, 0.3229], ["C", "3a", 0, 0, 0.4896], ["C", "3a", 0, 0, 0.6147], ["C", "3a", 0, 0, 0.7397], ["C", "3a", 0, 0, 0.8646]], "relaxed_in": "r²SCAN", "starting_structure": "a measured one from the Crystallography Open Database"}, "values": {"has_imaginary_modes": false, "highest_frequency_cm-1": 978, "optical_frequencies_at_gamma_cm-1": [115, 115, 117, 117, 204, 204, 204, 204, 217, 217, 254, 254, 256, 256, 272, 272, 409, 409, 553, 557, 618, 769, 769, 771, 771, 776, 776, 784, 784, 784, 784, 792, 794, 794, 795, 795, 800, 800, 845, 875, 877, 927, 927, 960, 964], "highest_longitudinal_frequency_at_gamma_cm-1": 978, "frequencies_at_zone_boundary_cm-1": {"q = (0, 0, 3/2)": [60, 60, 61, 61, 110, 110, 163, 163, 166, 166, 232, 232, 236, 236, 267, 267, 268, 268, 317, 319, 487, 492, 599, 602, 769, 769, 770, 770, 777, 777, 781, 781, 789, 789, 790, 790, 798, 798, 799, 799, 854, 854, 901, 904, 945, 950, 970, 972], "q = (0, 1/2, 1)": [272, 288, 295, 297, 314, 335, 338, 339, 367, 368, 373, 377, 395, 401, 411, 421, 563, 564, 567, 569, 607, 617, 623, 630, 760, 762, 762, 766, 767, 768, 768, 768, 770, 770, 770, 772, 774, 776, 789, 789, 840, 842, 846, 849, 859, 861, 862, 863], "q = (1/2, 0, 1/2)": [278, 279, 291, 304, 317, 319, 347, 355, 356, 375, 375, 377, 384, 392, 416, 428, 552, 553, 585, 593, 595, 599, 628, 634, 761, 762, 762, 764, 767, 767, 768, 768, 769, 771, 771, 772, 773, 776, 788, 790, 838, 840, 850, 854, 855, 856, 863, 865]}, "dispersion_cm-1": {"(ζ, 0, 0)": {"ζ = 0": [0, 0, 0, 115, 115, 117, 117, 204, 204, 204, 204, 217, 217, 254, 254, 256, 256, 272, 272, 409, 409, 553, 557, 618, 769, 769, 771, 771, 776, 776, 784, 784, 784, 784, 792, 794, 794, 795, 795, 800, 845, 875, 877, 927, 927, 960, 964, 978], "ζ = 3/4": [213, 215, 216, 224, 263, 266, 278, 302, 310, 314, 336, 338, 358, 364, 388, 397, 423, 427, 437, 452, 488, 503, 543, 552, 760, 762, 767, 772, 772, 775, 777, 778, 779, 781, 782, 785, 786, 787, 788, 791, 863, 867, 883, 895, 914, 926, 935, 941], "ζ = 3/2": [272, 286, 295, 297, 312, 332, 339, 339, 367, 368, 370, 377, 389, 394, 407, 416, 554, 557, 565, 567, 604, 610, 617, 624, 759, 762, 762, 763, 766, 767, 768, 768, 768, 770, 770, 771, 772, 775, 784, 787, 828, 830, 845, 848, 855, 858, 861, 862]}, "(ζ, ζ, 0)": {"ζ = 0": [0, 0, 0, 115, 115, 117, 117, 204, 204, 204, 204, 217, 217, 254, 254, 256, 256, 272, 272, 409, 409, 553, 557, 618, 769, 769, 771, 771, 776, 776, 784, 784, 784, 784, 792, 794, 794, 795, 795, 800, 845, 875, 877, 927, 927, 960, 964, 978], "ζ = 1/3*": [338, 343, 352, 358, 365, 371, 378, 386, 441, 442, 451, 459, 459, 466, 471, 472, 525, 527, 544, 545, 546, 546, 563, 563, 741, 741, 754, 755, 756, 758, 759, 761, 764, 766, 766, 769, 770, 770, 813, 814, 850, 850, 866, 867, 869, 869, 870, 870], "ζ = 1/2": [272, 288, 295, 297, 314, 335, 338, 339, 367, 368, 373, 377, 395, 401, 411, 421, 563, 564, 567, 569, 607, 617, 623, 630, 760, 762, 762, 766, 767, 768, 768, 768, 770, 770, 770, 772, 774, 776, 789, 789, 840, 842, 846, 849, 859, 861, 862, 863]}, "(0, 0, ζ)": {"ζ = 0": [0, 0, 0, 115, 115, 117, 117, 204, 204, 204, 204, 217, 217, 254, 254, 256, 256, 272, 272, 409, 409, 553, 557, 618, 769, 769, 771, 771, 776, 776, 784, 784, 784, 784, 794, 794, 795, 795, 800, 800, 845, 875, 877, 927, 927, 960, 964, 974], "ζ = 3/4*": [30, 30, 55, 89, 89, 141, 141, 164, 185, 185, 220, 220, 246, 246, 262, 262, 268, 271, 271, 365, 451, 524, 581, 613, 769, 769, 770, 770, 776, 776, 782, 782, 787, 787, 792, 792, 797, 797, 799, 799, 847, 864, 889, 915, 938, 956, 967, 974], "ζ = 3/2": [60, 60, 61, 61, 110, 110, 163, 163, 166, 166, 232, 232, 236, 236, 267, 267, 268, 268, 317, 319, 487, 492, 599, 602, 769, 769, 770, 770, 777, 777, 781, 781, 789, 789, 790, 790, 798, 798, 799, 799, 854, 854, 901, 904, 945, 950, 970, 972]}}, "density_of_states": {"bin_width_cm-1": 50, "percent_of_modes": [0, 0, 1, 1, 2, 6, 9, 10, 6, 4, 5, 6, 1, 0, 1, 31, 2, 12, 3, 1]}, "mean_frequency_cm-1": 602, "mean_frequency_by_element_cm-1": {"Si": 470, "C": 735}, "debye_temperature_of_the_mean_frequency_K": 1156, "widest_gap_cm-1": 107, "branch_groups": [{"branches": 24, "range_cm-1": [0, 634], "kinetic_energy_percent": {"Si": 84, "C": 16}}, {"branches": 16, "range_cm-1": [741, 814], "kinetic_energy_percent": {"C": 82, "Si": 18}}, {"branches": 8, "range_cm-1": [838, 978], "kinetic_energy_percent": {"C": 87, "Si": 13}}], "zero_point_energy_meV_per_atom": 112.0, "vibrational_free_energy_meV_per_atom": {"50 K": 112, "100 K": 112, "200 K": 110, "298 K": 104, "600 K": 58, "1000 K": -51}, "vibrational_entropy_J_per_K_mol_atoms": {"50 K": 0.1, "100 K": 0.7, "200 K": 3.9, "298 K": 8.1, "600 K": 20.3, "1000 K": 31.6}, "isochoric_heat_capacity_J_per_K_mol_atoms": {"50 K": 0.2, "100 K": 2.1, "200 K": 8.0, "298 K": 13.2, "600 K": 20.7, "1000 K": 23.3}, "isochoric_specific_heat_at_298_K_J_per_g_K": 0.66, "mean_on_site_force_constant_N_per_m": {"Si": 421, "C": 406}, "rms_displacement_along_one_axis_at_298_K_Å": {"Si": 0.049, "C": 0.054}, "rms_displacement_along_one_axis_at_0_K_Å": {"Si": 0.039, "C": 0.047}, "rms_displacement_by_axis_at_298_K_Å": {"Si": {"c": 0.049, "perpendicular to c": 0.049}, "C": {"c": 0.054, "perpendicular to c": 0.054}}}, "measured": ["Measured on SiC (3C, F-43m): Debye temperature 1200 K (quoted as acoustic-phonon Debye temperature, approximate).", "Measured on SiC (3C, F-43m): Debye temperature 1200 K (300 K).", "Measured on SiC (phase not stated): heat capacity 27 J/(mol K), or 13.5 J/(K·mol of atoms) (293 K, high purity).", "Measured on SiC (α, P63mc): heat capacity 27.69 J/(mol K).", "Measured on SiC (phase not stated): heat capacity 27 J/(mol K) (293 K, high purity).", "Measured on SiC (3-layer polytype, F-43m): highest zone-centre phonon 795 cm⁻¹ (Raman).", "Measured on SiC (phase not stated): standard entropy 16.6 J/(mol K) (298 K).", "Measured on SiC (phase not stated): standard entropy 16.61 J/(mol K) (298.15 K).", "Measured on SiC (phase not stated): zone-centre LO phonon 29.15 THz.", "Measured on SiC (3C, F-43m): zone-centre LO phonon 972 cm⁻¹ (bulk value).", "Measured on SiC (β, F-43m): zone-centre LO phonon 120.5 meV (300 K)."], "ground_state": {"method": "r²SCAN", "program": "dft", "energy_above_hull_meV_per_atom": 0, "magnetic_order": "none"}, "notes_on_the_results": {"notes": ["The zone's boundary is listed only where a wave doubles the cell. The softest mode there has 70% of its kinetic energy on Si and 30% on C, and moves the atoms mostly perpendicular to c.", "The remaining notes are on the crystal's structure and ground state.", "One structure of this formula that might lie lower, SiC (a second form in space group R3m, with 98 atoms in its primitive cell), went uncalculated, so the energy above the hull may be too low."]}, "run_times": {"this_property": ["r²SCAN single point (16 atoms, 512 k-points): 20 s on 4 vCPUs (AMD EPYC).", "r²SCAN single point, 224 runs: from 15 s (16 atoms, 512 k-points) to 2.1 min (64 atoms, 128 k-points) on 16 vCPUs, summing to 3.4 h.", "r²SCAN DFPT permittivity and Born charges with their ground state (16 atoms, 64 k-points, further k-points of its own for the field's response): 16 s on 16 vCPUs (AMD EPYC).", "phonopy, phonon spectrum and thermal properties from given force constants (16 atoms): 6 s on 4 vCPUs (AMD EPYC).", "phonopy, phonon density of states from given force constants (16 atoms): 4 s on 4 vCPUs (AMD EPYC).", "phonopy, phonon dispersion from given force constants (16 atoms): 2 s on 4 vCPUs (AMD EPYC).", "Together these used 55 vCPU-hours."]}}